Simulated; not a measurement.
{"formula": "HfZrRh", "space_group": "P4/mmm", "property": "orbital make-up of the electronic states", "method": {"name": "r²SCAN, with Löwdin's projections of the states", "program": "our DFT code", "known_error": "In our tests on 61 crystals, our DFT code and VASP agreed within 0.05 eV on a centre and 1 point on a share nine times in ten, but another choice of orbitals often changes a share by 10 to 60% of itself, and typically moves a centre by 0.1 eV, or by 0.3 for an early metal's d and 0.7 for a metal's p."}, "notes": ["Our DFT code projects the states on free atoms' orbitals, made orthogonal by Löwdin's method, and our own script averages over energy, so counts and shares are approximate.", "A shell's centre is the mean energy of the middle 80% of its filled states, over all its element's atoms, and its marks are the means around their 10% and 90% points. Its count includes its share of the bonds, so a formally empty shell has one too.", "Energies are from the Fermi level, and states are counted down to −12 eV, or −17 for Hf 5d and Zr 4d. A shell may have gaps between its marks, so its centre is a mean and needn't be a level. Weight in a distant band can pull a mark far out, and the centre too.", "Densities of states are of both spins, and are converged to about 5%, except beside narrow peaks and in dips. Those at the Fermi level are averaged over about 0.1 eV, so beside a steep edge they take in its tail.", "The rest of the states lies in shells that aren't named, such as most elements' outer s, or in no orbital, as between the atoms. Most metals' empty p shells aren't projected on, so their neighbours' counts and shares take in part of that weight.", "These states are calculated without spin–orbit coupling, which would split Hf 5d."], "caution": "The crystal's structure or ground state is in some doubt; see the notes after the results.", "values": {"filled_shells": {"Hf 5d": {"electrons_per_atom": 2.9, "centre_eV": -1.99, "lower_mark_eV": -4.2, "upper_mark_eV": -0.4}, "Zr 4d": {"electrons_per_atom": 3.0, "centre_eV": -1.86, "lower_mark_eV": -4.0, "upper_mark_eV": -0.4}, "Rh 4d": {"electrons_per_atom": 8.3, "centre_eV": -3.09, "lower_mark_eV": -4.2, "upper_mark_eV": -1.5}}, "states_at_the_fermi_level_per_eV_per_atom": 0.69, "mean_states_per_eV_per_atom_in_ranges_from_the_fermi_level": {"−1.5 to 0 eV": 0.94, "−0.3 to 0 eV": 0.72, "0 to 0.3 eV": 0.68, "0 to 1.5 eV": 0.76}, "shares_at_the_fermi_level_percent": {"Zr 4d": 28, "Rh 4d": 28, "Hf 5d": 27, "the rest": 17}, "states_at_the_fermi_level_per_eV_per_atom_of_its_element": {"Hf 5d": 0.57, "Zr 4d": 0.59, "Rh 4d": 0.57}}, "structure": {"cell": {"a": 3.275, "c": 10.584}, "sites": [["Hf", "2g", 0, 0, 0.3469], ["Zr", "2h", 0.5, 0.5, 0.1565], ["Rh", "1a", 0, 0, 0], ["Rh", "1d", 0.5, 0.5, 0.5]], "relaxed_in": "r²SCAN", "starting_structure": "a calculated one from the Open Quantum Materials Database"}, "ground_state": {"method": "r²SCAN", "program": "our DFT code", "energy_above_hull_meV_per_atom": 15, "magnetic_order": "none"}, "notes_on_the_results": {"notes": ["Within 1.5 eV of the Fermi level the density of states, per eV and atom and averaged over about 0.1 eV, is highest (2.00) at −0.70 eV. It stays above half of that from −0.88 to −0.48 eV. Within 1.5 eV of the Fermi level it is lowest (0.49) at +0.55 eV.", "The remaining notes are on the crystal's structure and ground state.", "Another structure of this formula, one built by analogy with a form of HfZrIr, in space group Pnma, lies 10 meV per atom below the crystal."]}, "run_times": {"this_property": ["Our DFT code, r²SCAN single point with density of states (6 atoms, 484 k-points, 2,800-point k-mesh for the density of states): 71 s on 4 vCPUs (Intel Xeon)."]}}